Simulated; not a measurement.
{"material": "amorphous Al₇₀Nb₂₄La₆ oxide", "nominal_atomic_percent": {"Al": 25.55, "La": 2.19, "Nb": 8.76, "O": 63.5}, "how_its_cells_were_made": "The learned potential PET-MAD-S 1.6 cooled 6 melts of about 100 atoms (starting temperature 3500 to 4000 K) at 77 to 88 K/ps, with its pressure corrected to DFT's, to 45% of their starting temperature, and then to 300 K in a few ps. VASP, in r²SCAN+rVV10 without spin, then relaxed each glass's atoms and volume at 0 K. Springs kept the hot anions from pairing. So fast a quench leaves more disorder than a real glass has, and the composition may really crystallise or unmix.", "cell": "Number 1 of 6. One cell's values scatter about the glass's.", "atoms_in_the_cell": {"Al": 25, "La": 2, "Nb": 9, "O": 63}, "structure": {"method": "A learned potential's quench, last relaxed in r²SCAN+rVV10 by our DFT code.", "cubic_cell_side_angstrom": 10.61, "positions_angstrom": {"Al": [[2.75, 4.66, 1.43], [0.28, 6.64, 1.76], [10.55, 9.13, 6.78], [8.8, 9.81, 4.59], [6.31, 7.04, 1.94], [0.02, 3.39, 1.08], [1.19, 7.69, 9.7], [2.81, 2.85, 9.94], [9.07, 6.9, 8.28], [2.0, 5.22, 4.01], [8.7, 1.85, 3.04], [0.56, 0.86, 3.04], [0.23, 3.1, 4.91], [7.52, 4.72, 3.18], [8.87, 2.06, 6.45], [5.14, 5.65, 4.47], [6.51, 9.98, 2.37], [8.91, 1.42, 9.97], [0.46, 9.8, 0.57], [5.15, 5.23, 9.82], [2.93, 2.59, 4.26], [7.79, 9.66, 7.37], [5.99, 8.55, 4.73], [7.66, 5.27, 6.38], [5.86, 7.14, 7.22]], "La": [[5.68, 2.57, 1.74], [1.0, 4.76, 7.46]], "Nb": [[4.29, 2.53, 7.35], [9.91, 6.45, 4.69], [8.45, 5.03, 0.15], [2.79, 7.51, 5.97], [5.6, 0.38, 9.72], [7.13, 3.17, 8.65], [4.3, 7.96, 10.55], [3.32, 10.0, 2.96], [1.78, 0.2, 8.24]], "O": [[2.52, 9.17, 4.33], [1.44, 10.45, 1.92], [5.38, 4.04, 8.31], [8.51, 4.48, 8.83], [1.18, 6.58, 5.15], [8.15, 5.48, 4.62], [9.86, 8.53, 5.28], [1.93, 3.89, 5.27], [2.88, 6.3, 7.27], [1.33, 1.71, 4.35], [2.75, 7.04, 10.12], [6.98, 10.03, 8.87], [1.84, 5.97, 2.24], [7.58, 3.47, 6.71], [9.44, 3.04, 10.52], [6.8, 8.6, 6.38], [5.89, 5.71, 6.05], [0.28, 0.24, 7.18], [5.09, 6.36, 0.8], [3.54, 8.8, 1.46], [9.72, 0.15, 0.14], [9.63, 0.17, 3.43], [4.37, 9.51, 9.42], [8.02, 3.36, 2.25], [1.67, 3.52, 0.55], [10.42, 3.0, 6.64], [7.19, 0.99, 2.68], [9.23, 8.67, 7.88], [3.89, 4.26, 0.11], [10.39, 2.25, 2.32], [5.87, 1.58, 7.89], [3.28, 0.84, 7.32], [0.22, 6.64, 8.74], [5.82, 4.38, 3.46], [8.43, 0.18, 6.09], [7.11, 1.8, 10.22], [3.62, 1.29, 3.14], [5.85, 7.07, 3.65], [3.47, 6.11, 4.53], [3.01, 3.89, 2.99], [9.11, 2.45, 4.67], [1.56, 1.55, 9.43], [6.34, 8.59, 1.23], [5.1, 9.69, 3.59], [8.57, 6.68, 10.07], [2.84, 3.44, 8.24], [7.61, 5.87, 1.82], [7.44, 6.49, 7.71], [1.41, 9.47, 9.64], [7.44, 9.14, 3.77], [6.6, 4.3, 10.43], [8.59, 1.74, 8.24], [9.83, 7.2, 3.01], [0.04, 4.75, 3.99], [4.25, 2.71, 5.54], [4.6, 8.04, 5.98], [1.64, 8.72, 7.05], [5.49, 0.28, 0.99], [4.23, 1.78, 9.86], [0.38, 8.0, 0.67], [9.5, 5.96, 6.62], [10.19, 5.13, 1.11], [5.15, 6.83, 8.91]]}}, "density": {"method": "The volume that VASP's r²SCAN+rVV10 gave after the learned potential's quench.", "known_error": "It was 4% from the measured density (root mean square) in 45 oxide glasses and dense films.", "g_per_cm3": 3.89}, "thermal_conductivity": {"method": "Calculated by the harmonic theory of Allen and Feldman, in r²SCAN+rVV10 without spin, by our plane-wave PAW DFT code. That relaxed the cell's atoms again at its volume, to 0.003 eV/Å, and found its force constants by perturbation theory, at 500 eV and Γ. They were interpolated to 4×4×4 wavevectors, with the long-ranged forces of the Born charges. A mode's diffusivity sums its couplings to the others by the heat flux, and we gave that sum's delta function a Gaussian's standard deviation of 1.4 meV, which is four spacings of the lower half of the modes. The modes have Bose–Einstein statistics, and the structure is frozen at every temperature. Anharmonicity, the long free paths of sound waves, any electrons' heat and a film's interfaces are left out.", "known_error": "It usually reads low, and it failed its check on films. For about 55 bulk oxide glasses at room temperature, it gave a median 0.8 of the measured value, and 0.65 to 1.1 for eight in ten. About a quarter of those were measured as diffusivities, which we multiplied by our own heat capacities. For 19 oxide and nitride films the median was 0.8 too, but that range was 0.5 to 1.6, and it predicted the changes between one laboratory's films no better than assuming none. In–Zn and In–Ga–Zn oxides read 0.45 to 0.75, and no oxide of Hf or Zr could be checked. Other temperatures are nearly unchecked, and the cold values can be much lower still, as Si₃N₄'s was at 100 K.", "at_300_k_w_per_m_k": 1.0, "along_x_y_and_z_at_300_k_w_per_m_k": [0.984, 1.04, 0.976], "by_temperature_w_per_m_k": {"100 K": 0.411, "150 K": 0.625, "200 K": 0.788, "250 K": 0.91, "300 K": 1.0, "400 K": 1.12, "500 K": 1.18, "600 K": 1.23}}, "dielectric_response": {"method": "Perturbation theory in r²SCAN+rVV10 by our DFT code, on a shifted 2×2×2 mesh, with the ions' part from the harmonic modes at Γ. One soft mode can dominate that part in a cell.", "known_error": "These weren't themselves checked against measurements. In 356 oxide cells both constants were a median 2% above those of a method in VASP, whose static constant erred by about 25% against measured oxides. That one was 1.6 to 1.8 times too high for five of nine films with much La or Zr, and only 0.4 to 0.6 of the four highest measured constants, those of Nb₂O₅, SrTa₂O₆, LaLuO₃ and a bismuth borate.", "electronic_dielectric_constant": 3.43, "static_dielectric_constant": 11.1, "mean_born_charges_e": {"Al": 2.93, "La": 4.03, "Nb": 5.23, "O": -2.04}}, "run_times": ["r²SCAN+rVV10 relaxation, perturbation theory with a field and Allen–Feldman sums in our DFT code (99 atoms): 369 s on 16 vCPUs (AMD EPYC)."]}